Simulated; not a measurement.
{"formula": "Sn4TeSe4", "space_group": "I4/m", "property": "relaxed structure and formation energy", "method": {"name": "r²SCAN+rVV10", "program": "dft"}, "notes": ["A learned potential took the relaxation's first steps, and DFT finished it. No distortion of lower symmetry was looked for, except any that an order of spins or orbitals brings, so the crystal may be unstable against one.", "The values with spin–orbit coupling rest on a further run, with no atom moved. All the others leave it out.", "The hull is built from a list of measured and predicted phases of these elements, in the same method. Most of those were relaxed by a learned potential and then loosely by DFT, which in a few left the potential's cell as it was.", "The states at the Fermi level are averaged over about 0.1 eV.", "The formation energy is relative to grey Sn, trigonal Te and trigonal Se.", "Our list of phases has no other structure of this formula, so none was compared."], "values": {"formation_energy_eV_per_atom": -0.365, "energy_above_hull_meV_per_atom": 61, "cohesive_energy_eV_per_atom": 3.38, "band_gap_eV": 0.0, "states_at_fermi_level_per_eV_per_atom": 0.41, "unenhanced_sommerfeld_coefficient_mJ_per_K2_per_mol_of_atoms": 0.97, "density_g_per_cm3": 5.99, "volume_Å3_per_atom": 28.28, "magnetic_order": "none", "formation_energy_with_spin_orbit_eV_per_atom": -0.357, "band_gap_with_spin_orbit_eV": 0.0, "states_at_fermi_level_with_spin_orbit_per_eV_per_atom": 0.42, "dimensions_of_bonding": 3, "is_polar": false, "nearest_neighbours_Å": {"Sn–Se": 2.81, "Sn–Te": 2.99}, "neighbours": {"Sn": "5 Se at 2.81 to 3.01 Å and 1 Te at 2.99 Å [SnSe₅Te octahedron, angles 87 to 94°]", "Te": "4 Sn at 2.99 Å", "Se": "5 Sn at 2.81 to 3.01 Å"}, "lowest_mixture_of_other_formulas": [{"formula": "SnSe", "space_group": "Pnma", "share_of_atoms": 0.556, "formation_energy_eV_per_atom": -0.478, "structure_is_from": "the Materials Project"}, {"formula": "SnSe2", "space_group": "P-3m1", "share_of_atoms": 0.25, "formation_energy_eV_per_atom": -0.443, "structure_is_from": "the Materials Project"}, {"formula": "Sn3Te4", "space_group": "R-3m", "share_of_atoms": 0.194, "formation_energy_eV_per_atom": -0.252, "structure_is_from": "Alexandria"}], "energy_above_that_mixture_meV_per_atom": 61}, "structure": {"cell": {"a": 9.368, "c": 5.8}, "sites": [["Sn", "8h", 0.0964, 0.3041, 0], ["Te", "2a", 0, 0, 0], ["Se", "8h", 0.1893, 0.6035, 0]], "relaxed_in": "r²SCAN+rVV10", "before_relaxation": {"source": "a calculated one from the Alexandria database", "space_group": "I4/m", "cell": {"a": 9.5, "c": 5.9}, "sites": [["Sn", "8h", 0.0943, 0.3051, 0], ["Te", "2a", 0, 0, 0], ["Se", "8h", 0.1885, 0.6028, 0]]}}, "notes_on_the_results": {"notes": ["Through its 1 Te and 5 Se, Sn shares edges with 9 Sn, and corners with 5 Sn (Sn–Se/Te–Sn 176 to 180°).", "No moments survive from a start with parallel spins."], "on_the_method": {"known_error": "On compounds with a large volume per atom in our tests, it missed measured formation enthalpies by 0.06 eV per atom and volumes by 1.7% on average. Its competing phases and elements may have used any of our builds. Put on one zero, their energies agreed within 0.13 meV per atom in nine of ten, but about one magnetic run in fifty ended in another state."}}, "run_times": {"relaxation_and_ground_state": ["The learned potential PET-MAD, first guess at the structure, which DFT may not use (9 atoms): 16 s on 4 vCPUs (AMD EPYC).", "r²SCAN+rVV10 single point, 2 runs (9 atoms): 13 s (160 k-points, light settings) and 14 s (32 k-points, spin-polarised) on 4 vCPUs (AMD EPYC).", "r²SCAN+rVV10 single point, 2 runs (9 atoms): 8 s (360 k-points) and 9 s (160 k-points, spin-polarised, light settings) on 16 vCPUs (AMD EPYC).", "r²SCAN+rVV10 relaxation (9 atoms, 160 k-points, 7 steps): 13 s on 16 vCPUs (AMD EPYC).", "r²SCAN+rVV10 single point with band energies (9 atoms, 180 k-points, bands at 125 k-points): 14 s on 16 vCPUs (AMD EPYC).", "r²SCAN+rVV10 single point with density of states (9 atoms, 81 k-points, 648-point k-mesh for the density of states): 8 s on 16 vCPUs (AMD EPYC).", "r²SCAN+rVV10+SOC single point with density of states (9 atoms, 81 k-points, 648-point k-mesh for the density of states): 21 s on 16 vCPUs (AMD EPYC).", "Together these used 22 vCPU-minutes."]}}